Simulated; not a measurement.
{"material": "Ti₃Ir on Ge(110)", "family": "metallic compounds on silicon and germanium", "design": {"semiconductor": "Ge", "face": "(110)", "contact": "Ti3Ir"}, "name": "Ti₃Ir on Ge(110)", "semiconductor": "Ge", "semiconductor_face": "(110)", "contact": "Ti3Ir", "contact_structure": "relaxed from COD 1537950", "contact_space_group": "Pm-3n", "spin": "none, so any magnetic order is left out", "terminating_element": null, "segregated_element": null, "method": "Periodic cells of alternating semiconductor and contact, each with two interfaces and its own orientation of the contact, which takes the strain. The learned potential PET-MAD chose each cell's endings and arrangement. Our DFT code then relaxed all but the semiconductor's middle in r²SCAN (PAW, 480 eV). A barrier joins r²SCAN's Fermi level to the bulk's HSE06 band edges through the electrostatic potential in that middle, with spin–orbit coupling in the valence edge. It and the interface energy are means of the cell's two interfaces. The interface energy is against the bulk semiconductor and the strained contact, whose strain energy is the learned potential's, at the chemical potentials given, which are in the middle of any range that is left free, and against the pure element for any added atoms. That with no reservoir has each cell at the potentials that favour it least, of those that the two crystals allow. A relaxation has settled once its forces are under 0.12 eV/Å and the next step promises under 0.03 eV, or once they are under 0.35 eV/Å and two steps have gained under 0.03 eV.", "check_against_measurements": {"summary": "This method failed its comparison with measurements on such contacts. Against published barriers of 12 compound contacts on Si and Ge, half of them sputtered nitrides and most with one reading, it was 0.30 eV off (root mean square). The difference between two contacts was 0.36 eV off, which is worse than the 0.26 eV of predicting none, and had the right sign in only 7 of 18 pairs that differ by 0.2 eV or more. Three of the nitrides, including the worst miss, had an amorphous layer at the interface, which the calculation lacks, but it fails without them too. SiGe and interface energies are unchecked. So these values are this method's, and aren't known to be a real contact's.", "properties": {}}, "known_limit": "In the comparison with measurements, six of the seven contacts on Ge whose electron barriers were calculated under 0.35 eV measure 0.49 to 0.60 eV. So a low calculated electron barrier on Ge, or a high one for holes, is probably not a real contact's.", "notes": ["every interface is clean and at 0 K; the search lets the outer 3 to 4 Å of each crystal mix, which for a reactive metal can take up most or all of the contact, as that may be only 11 Å thick", "the search is short and can miss the lowest arrangement, and the barriers have no image lowering or band bending", "the k-mesh is shifted to leave out the zone's centre, so states at a band's very edge aren't sampled; a negative barrier means that the Fermi level lies in the band, and its size is rough", "VASP supplied the band edges' small steps from the k-mesh to the true extrema, and the spin–orbit shift"], "caution": "Some of these results are doubtful; see the notes after them.", "electron_barrier_eV": 0.72, "hole_barrier_eV": -0.06, "hse06_band_gap_eV": 0.65, "interface_energy_J_per_m2": 0.19, "interface_energy_with_no_reservoir_J_per_m2": 0.63, "values_are": "means over the cells", "cells_without_a_result": 0, "barrier_standard_error_eV": 0.14, "barrier_standard_error_is": "from the 0.14 eV by which such a contact's cells usually scatter", "chemical_potentials_against_the_elements_eV": {"Ge": 0.0, "Ti": -0.41, "Ir": -1.24}, "cells": [{"contact_face": "(110)", "contact_strains_percent": [-1.6, -1.6], "area_angstrom2": 68.3, "formula": "Ge78Ir12Ti45", "electron_barrier_eV": 0.72, "hole_barrier_eV": -0.06, "interface_energy_J_per_m2": 0.19, "depth_of_the_deepest_atom_whose_bonding_differs_from_the_bulks_angstrom": 4.0, "k_mesh": [4, 4, 1], "largest_force_eV_per_angstrom": 0.055, "relaxation_settled": true, "thickest_mixed_layer_angstrom": 4.1, "contact_atoms": 57, "contact_atoms_over_3.6_angstrom_from_the_semiconductors": 25, "structure_from_the_learned_potential": {"lattice_angstrom": [[4.013, 5.676, 0.0], [-8.027, 5.676, 0.0], [-2.122, -1.528, 37.918]], "species": ["Ti", "Ti", "Ti", "Ti", "Ir", "Ir", "Ir", "Ir", "Ge", "Ti", "Ti", "Ti", "Ge", "Ge", "Ge", "Ti", "Ge", "Ge", "Ti", "Ti", "Ti", "Ge", "Ge", "Ge", "Ge", "Ge", "Ti", "Ge", "Ge", "Ge", "Ge", "Ge", "Ge", "Ge", "Ge", "Ge", "Ge", "Ge", "Ge", "Ge", "Ge", "Ge", "Ge", "Ge", "Ge", "Ge", "Ge", "Ge", "Ge", "Ge", "Ge", "Ge", "Ge", "Ge", "Ge", "Ge", "Ge", "Ge", "Ge", "Ge", "Ge", "Ge", "Ge", "Ge", "Ge", "Ge", "Ge", "Ge", "Ge", "Ge", "Ge", "Ge", "Ge", "Ge", "Ge", "Ge", "Ge", "Ge", "Ge", "Ge", "Ge", "Ge", "Ge", "Ge", "Ge", "Ge", "Ge", "Ti", "Ge", "Ge", "Ti", "Ge", "Ge", "Ge", "Ge", "Ti", "Ti", "Ti", "Ge", "Ti", "Ti", "Ti", "Ti", "Ti", "Ti", "Ti", "Ti", "Ir", "Ir", "Ir", "Ir", "Ti", "Ti", "Ti", "Ti", "Ti", "Ti", "Ti", "Ti", "Ti", "Ti", "Ti", "Ti", "Ir", "Ir", "Ir", "Ir", "Ti", "Ti", "Ti", "Ti", "Ti", "Ti", "Ti", "Ti"], "cartesian_positions_angstrom": [[-5.317, 5.084, -15.694], [-1.427, 2.168, -15.625], [-2.391, 5.022, -15.532], [-6.416, 7.914, -15.577], [-7.838, 5.774, -14.866], [-3.822, 7.187, -14.735], [-3.847, 2.866, -14.67], [0.208, 4.3, -14.646], [-5.089, 9.517, -14.05], [-2.129, 9.341, -13.816], [-1.452, 6.498, -13.615], [1.597, 6.175, -13.496], [-5.841, 6.373, -13.413], [-1.862, 3.783, -13.263], [-0.157, 2.012, -13.256], [-3.909, 5.032, -12.458], [-3.631, 7.938, -12.298], [0.094, 7.947, -12.065], [-7.785, 5.213, -12.012], [1.726, 2.987, -11.848], [-1.41, 2.201, -10.961], [-5.772, 3.842, -10.937], [-1.891, 6.243, -10.932], [2.141, 5.318, -10.646], [-0.135, 4.487, -10.277], [-6.539, 6.902, -9.817], [-4.029, 8.428, -9.79], [-4.145, 5.677, -9.805], [-7.801, 4.938, -8.412], [-1.975, 2.606, -8.221], [-2.053, 8.535, -8.099], [-3.939, 4.123, -7.932], [-0.041, 4.1, -7.873], [-5.949, 8.555, -7.959], [-2.007, 7.095, -6.02], [-6.02, 7.095, -6.02], [2.007, 7.095, -6.02], [-4.013, 5.676, -6.02], [-8.027, 5.676, -6.02], [0.0, 5.676, -6.02], [-4.013, 4.257, -4.013], [-4.013, 9.932, -4.013], [0.0, 4.257, -4.013], [-2.007, 8.514, -4.013], [-6.02, 8.514, -4.013], [-2.007, 2.838, -4.013], [-2.007, 7.095, -2.007], [-6.02, 7.095, -2.007], [2.007, 7.095, -2.007], [-4.013, 5.676, -2.007], [-8.027, 5.676, -2.007], [0.0, 5.676, -2.007], [-4.013, 4.257, 0.0], [-4.013, 9.932, 0.0], [0.0, 4.257, 0.0], [-2.007, 8.514, 0.0], [-6.02, 8.514, 0.0], [-2.007, 2.838, 0.0], [-2.007, 7.095, 2.007], [-6.02, 7.095, 2.007], [2.007, 7.095, 2.007], [-4.013, 5.676, 2.007], [-8.027, 5.676, 2.007], [0.0, 5.676, 2.007], [-4.013, 4.257, 4.013], [-4.013, 9.932, 4.013], [0.0, 4.257, 4.013], [-2.007, 8.514, 4.013], [-6.02, 8.514, 4.013], [-2.007, 2.838, 4.013], [-2.007, 7.095, 6.02], [-6.02, 7.095, 6.02], [2.007, 7.095, 6.02], [-4.013, 5.676, 6.02], [-8.027, 5.676, 6.02], [0.0, 5.676, 6.02], [1.893, 3.067, 7.797], [-3.986, 9.908, 7.976], [-3.944, 4.222, 8.018], [-1.94, 8.476, 8.057], [-1.95, 2.798, 8.107], [-6.014, 7.264, 9.635], [-0.092, 4.485, 8.31], [3.956, 5.69, 9.965], [-3.733, 5.634, 10.024], [-1.74, 7.134, 10.152], [1.982, 7.286, 10.385], [-1.142, 4.097, 11.08], [-2.809, 9.408, 11.008], [1.434, 3.283, 11.493], [-5.753, 6.011, 11.671], [-3.654, 4.379, 12.368], [-0.002, 1.617, 12.618], [-4.089, 8.13, 12.653], [0.139, 5.771, 12.606], [2.875, 4.955, 12.741], [-1.418, 7.94, 12.789], [-2.431, 2.25, 12.972], [-6.404, 4.981, 13.782], [2.034, 2.087, 14.289], [-3.985, 6.251, 14.326], [-1.879, 4.984, 14.254], [0.125, 3.635, 14.252], [-0.499, 0.588, 15.1], [-3.529, 9.052, 15.187], [-4.514, 3.42, 15.085], [0.621, 6.454, 15.083], [-1.95, 2.812, 15.938], [-1.943, 7.032, 16.015], [2.055, 4.222, 16.008], [-5.969, 5.638, 16.156], [-0.463, 4.913, 16.905], [-4.492, 7.693, 16.982], [0.531, 2.109, 16.914], [-3.433, 4.886, 16.921], [4.043, 4.909, 17.791], [0.056, 7.751, 17.808], [2.046, 6.368, 17.782], [-1.963, 9.14, 17.812], [-1.449, 3.504, 18.763], [-5.464, 6.322, 18.748], [1.528, 3.485, 18.732], [-2.45, 6.292, 18.784], [0.034, 1.379, 19.633], [-3.958, 4.204, 19.645], [0.031, 5.629, 19.632], [-3.957, 8.454, 19.62], [-2.491, 2.079, 20.509], [-6.504, 4.93, 20.504], [2.532, 4.951, 20.438], [-1.445, 7.78, 20.53], [2.091, 2.094, 21.411], [-1.986, 4.879, 21.575], [0.03, 3.524, 21.438], [-3.954, 6.306, 21.492]]}, "structure_relaxed_in_r2scan": {"lattice_angstrom": [[4.013, 5.676, 0.0], [-8.027, 5.676, 0.0], [-2.11, -1.842, 38.018]], "species": ["Ti", "Ti", "Ti", "Ti", "Ir", "Ir", "Ir", "Ir", "Ge", "Ti", "Ti", "Ti", "Ge", "Ge", "Ge", "Ti", "Ge", "Ge", "Ti", "Ti", "Ti", "Ge", "Ge", "Ge", "Ge", "Ge", "Ti", "Ge", "Ge", "Ge", "Ge", "Ge", "Ge", "Ge", "Ge", "Ge", "Ge", "Ge", "Ge", "Ge", "Ge", "Ge", "Ge", "Ge", "Ge", "Ge", "Ge", "Ge", "Ge", "Ge", "Ge", "Ge", "Ge", "Ge", "Ge", "Ge", "Ge", "Ge", "Ge", "Ge", "Ge", "Ge", "Ge", "Ge", "Ge", "Ge", "Ge", "Ge", "Ge", "Ge", "Ge", "Ge", "Ge", "Ge", "Ge", "Ge", "Ge", "Ge", "Ge", "Ge", "Ge", "Ge", "Ge", "Ge", "Ge", "Ge", "Ge", "Ti", "Ge", "Ge", "Ti", "Ge", "Ge", "Ge", "Ge", "Ti", "Ti", "Ti", "Ge", "Ti", "Ti", "Ti", "Ti", "Ti", "Ti", "Ti", "Ti", "Ir", "Ir", "Ir", "Ir", "Ti", "Ti", "Ti", "Ti", "Ti", "Ti", "Ti", "Ti", "Ti", "Ti", "Ti", "Ti", "Ir", "Ir", "Ir", "Ir", "Ti", "Ti", "Ti", "Ti", "Ti", "Ti", "Ti", "Ti"], "cartesian_positions_angstrom": [[-5.154, 5.371, -15.812], [-1.226, 2.484, -15.777], [-2.211, 5.435, -15.628], [-6.152, 8.313, -15.672], [-7.59, 6.18, -15.002], [-3.613, 7.51, -14.839], [-3.677, 3.227, -14.778], [0.432, 4.656, -14.699], [-4.84, 9.969, -14.119], [-1.965, 9.636, -13.856], [-1.158, 6.793, -13.707], [1.808, 6.603, -13.725], [-5.607, 6.695, -13.527], [-1.695, 4.062, -13.4], [0.075, 2.403, -13.354], [-3.713, 5.286, -12.52], [-3.308, 8.04, -12.392], [0.289, 8.271, -12.168], [-7.608, 5.797, -12.057], [2.053, 3.327, -12.002], [-1.216, 2.33, -10.984], [-5.692, 4.279, -10.969], [-1.642, 6.039, -11.066], [2.667, 5.384, -10.277], [0.273, 4.613, -10.278], [-6.223, 7.187, -10.156], [-3.878, 8.588, -9.994], [-3.869, 5.843, -9.788], [-8.307, 4.402, -8.033], [-2.057, 2.609, -8.268], [-2.055, 8.518, -8.156], [-3.972, 4.19, -7.96], [-0.134, 4.119, -7.927], [-6.154, 8.399, -7.985], [-2.007, 7.095, -6.02], [-6.02, 7.095, -6.02], [2.007, 7.095, -6.02], [-4.013, 5.676, -6.02], [-8.027, 5.676, -6.02], [0.0, 5.676, -6.02], [-4.013, 4.257, -4.013], [-4.013, 9.932, -4.013], [0.0, 4.257, -4.013], [-2.007, 8.514, -4.013], [-6.02, 8.514, -4.013], [-2.007, 2.838, -4.013], [-2.007, 7.095, -2.007], [-6.02, 7.095, -2.007], [2.007, 7.095, -2.007], [-4.013, 5.676, -2.007], [-8.027, 5.676, -2.007], [0.0, 5.676, -2.007], [-4.013, 4.257, 0.0], [-4.013, 9.932, 0.0], [0.0, 4.257, 0.0], [-2.007, 8.514, 0.0], [-6.02, 8.514, 0.0], [-2.007, 2.838, 0.0], [-2.007, 7.095, 2.007], [-6.02, 7.095, 2.007], [2.007, 7.095, 2.007], [-4.013, 5.676, 2.007], [-8.027, 5.676, 2.007], [0.0, 5.676, 2.007], [-4.013, 4.257, 4.013], [-4.013, 9.932, 4.013], [0.0, 4.257, 4.013], [-2.007, 8.514, 4.013], [-6.02, 8.514, 4.013], [-2.007, 2.838, 4.013], [-2.007, 7.095, 6.02], [-6.02, 7.095, 6.02], [2.007, 7.095, 6.02], [-4.013, 5.676, 6.02], [-8.027, 5.676, 6.02], [0.0, 5.676, 6.02], [1.818, 3.055, 7.81], [-4.057, 9.91, 8.08], [-3.979, 4.25, 8.034], [-1.992, 8.492, 8.05], [-1.983, 2.862, 7.979], [-6.953, 7.511, 9.746], [-0.137, 4.53, 8.209], [3.819, 5.371, 10.308], [-3.614, 5.624, 10.086], [-1.459, 7.022, 9.999], [2.535, 7.656, 10.242], [-1.111, 4.667, 10.934], [-2.055, 9.289, 11.138], [1.806, 3.163, 11.687], [-5.669, 6.131, 11.514], [-3.524, 4.328, 12.377], [0.241, 1.509, 12.824], [-3.877, 8.08, 12.538], [0.45, 5.703, 12.687], [3.032, 4.929, 12.914], [-1.243, 7.619, 12.888], [-2.149, 2.251, 12.943], [-6.161, 5.084, 13.707], [2.295, 2.121, 14.378], [-3.742, 6.26, 14.343], [-1.661, 4.972, 14.324], [0.326, 3.591, 14.344], [-0.263, 0.552, 15.222], [-3.242, 9.081, 15.112], [-4.293, 3.366, 15.091], [0.911, 6.464, 15.132], [-1.719, 2.816, 15.984], [-1.708, 7.032, 15.996], [2.309, 4.231, 16.037], [-5.745, 5.616, 16.137], [-0.226, 4.962, 16.941], [-4.244, 7.707, 16.96], [0.747, 2.1, 16.962], [-3.243, 4.864, 16.936], [4.271, 4.882, 17.819], [0.256, 7.747, 17.845], [2.29, 6.392, 17.83], [-1.747, 9.128, 17.82], [-1.217, 3.512, 18.785], [-5.252, 6.315, 18.757], [1.77, 3.516, 18.724], [-2.25, 6.285, 18.792], [0.254, 1.402, 19.646], [-3.75, 4.21, 19.666], [0.246, 5.648, 19.622], [-3.754, 8.45, 19.618], [-2.312, 2.139, 20.568], [-6.284, 4.942, 20.51], [2.77, 5.01, 20.454], [-1.26, 7.789, 20.557], [2.307, 2.138, 21.4], [-1.763, 4.888, 21.562], [0.246, 3.55, 21.405], [-3.739, 6.329, 21.495]]}}], "notes_on_the_results": {"notes": ["at hole barriers under 0.02 eV the Fermi level is inside r²SCAN's own valence band, whose holes may hold the barrier up", "in its cell the two crystals have mixed, so the interface isn't abrupt: the barrier there is that of the mixed layer found, and not of the contact's own crystal and face, and the interface energy includes the heat of that reaction, as far as this thin cell and short search let it go", "the search could add or remove atoms at the chemical potentials given, as if from a reservoir, and the interface energy includes what that gained; had the two crystals been their only source, with pure elements left over, the same cells would give 0.63 J/m², or less if those elements reacted in turn"]}, "run_times": ["structure search with the learned potential PET-MAD (135 atoms): 984 s on 16 vCPUs (AMD EPYC).", "r²SCAN relaxation in our DFT code (135 atoms): 1,125 s on 16 vCPUs (Intel Xeon).", "r²SCAN single point in our DFT code (135 atoms): 827 s on 16 vCPUs (AMD EPYC)."]}